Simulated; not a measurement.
{"formula": "Ge2TeS2", "space_group": "Cc", "property": "lattice thermal conductivity", "of": {"temperature_K": 300}, "method": {"name": "the phonons' Boltzmann equation with three-phonon, four-phonon and isotope scattering, and wave-like tunnelling between branches, on forces from r²SCAN+rVV10", "program": "The DFT code, phono3py 4.13 and FourPhonon 1.3, with our own scripts for the force constants", "known_error": "In our test of r²SCAN near 300 K on 44 crystals that are bonded in three dimensions, it lay typically 13% above single crystals' measured values and 50% above polycrystals', and one in ten was off by a factor of 2."}, "notes": ["Te and S are ordered here on sites with like surroundings, over which a real sample may mix them at random. The conductivity is the ordered model's. Scattering by disorder is left out, so the disordered alloy's may be several times lower, above all where it mixes unlike masses.", "The conductivity is a mean over directions, for the perfect lattice as it is at 0 K, whether or not that survives to this temperature.", "The force constants were fitted to the forces in 142 randomly displaced supercells, with Born charges found by perturbation theory with r²SCAN.", "The strongest bonds set the cubic forces' share, which says little of a loosely held atom.", "The carriers' medians are weighted by the heat that each mode carries, and that of the free path needn't be the product of the other two. These medians follow whichever modes still carry the heat, so more scattering can raise them.", "Branches are counted from the lowest at each wavevector.", "The phonons' mesh has 990 wavevectors, and a listed mode's share of the heat is that of all its equivalent wavevectors together. The modes nearest Γ also stand for the longer waves that the mesh misses, so their shares, and those of the lowest frequencies, depend on the mesh. The four-phonon rates are sampled at random, so the lifetime and share of a mode that is scattered mostly that way can be far off.", "Tunnelling between branches is in the conductivity, and is left out of the shares of the heat and of the medians.", "The grains' walls are taken to scatter every phonon. The values by axis within one grain have the bulk crystal's tunnelling.", "An element's sites are numbered in the order in which the structure lists them.", "Wavevectors q are in the reciprocal axes of the conventional cell.", "The values leave out spin–orbit coupling.", "The remaining notes are on the crystal's structure and ground state.", "The gap in r²SCAN+rVV10 is typically 20 to 30% too narrow, by our tests."], "values": {"conductivity_W_per_m_K": 0.7, "conductivity_by_axis_W_per_m_K": {"a": 0.75, "b": 0.75, "c": 0.73}, "principal_conductivities_W_per_m_K": [0.56, 0.75, 0.77], "isotopically_pure_conductivity_W_per_m_K": 0.7, "conductivity_in_100_nm_grains_W_per_m_K": 0.57, "conductivity_by_axis_within_one_100_nm_grain_W_per_m_K": {"a": 0.59, "b": 0.66, "c": 0.57}, "frequency_below_which_heat_is_carried_in_100_nm_grains_cm-1": {"50%": 26, "90%": 109}, "percent_of_heat_by_the_lowest_three_branches_in_100_nm_grains": 67, "lattice_thermal_diffusivity_mm2_per_s": 0.59, "isochoric_heat_capacity_MJ_per_m3_K": 1.18, "heat_carriers": {"median_free_path_nm": 12, "median_speed_km_per_s": 1.3, "median_lifetime_ps": 8.2, "percent_of_heat_capacity_that_carries_half_the_heat": 1.3}, "frequency_below_which_heat_is_carried_cm-1": {"50%": 22, "90%": 101}, "percent_of_heat_by_frequency_cm-1": {"0 to 20": 46, "20 to 40": 28, "40 to 60": 8, "60 to 80": 5, "80 to 100": 3, "100 to 120": 4, "120 to 140": 2, "over 140": 4}, "percent_of_heat_by_branch": {"1": 22, "2": 28, "3": 23, "4": 3, "5": 3, "6": 2, "7 to 30": 18}, "modes_that_carry_the_most_heat": [{"branch": 3, "at": "q = (7/99, 0, −1/11)", "equivalent_wavevectors": 2, "frequency_cm-1": 11, "speed_km_per_s": 2.5, "lifetime_ps": 81, "percent_of_heat": 3.6}, {"branch": 3, "at": "q = (1/9, 0, 0)", "equivalent_wavevectors": 2, "frequency_cm-1": 12, "speed_km_per_s": 2.1, "lifetime_ps": 45, "percent_of_heat": 1.8}, {"branch": 2, "at": "q = (7/99, 1/5, −1/11)", "equivalent_wavevectors": 4, "frequency_cm-1": 9, "speed_km_per_s": 1.8, "lifetime_ps": 41, "percent_of_heat": 1.7}, {"branch": 3, "at": "q = (2/11, 0, −1/11)", "equivalent_wavevectors": 2, "frequency_cm-1": 14, "speed_km_per_s": 2.2, "lifetime_ps": 42, "percent_of_heat": 1.6}, {"branch": 2, "at": "q = (0, 1/5, 0)", "equivalent_wavevectors": 2, "frequency_cm-1": 10, "speed_km_per_s": 1.9, "lifetime_ps": 56, "percent_of_heat": 1.4}, {"branch": 2, "at": "q = (1/9, 0, 0)", "equivalent_wavevectors": 2, "frequency_cm-1": 9, "speed_km_per_s": 1.7, "lifetime_ps": 58, "percent_of_heat": 1.4}, {"branch": 2, "at": "q = (7/99, 0, −1/11)", "equivalent_wavevectors": 2, "frequency_cm-1": 7, "speed_km_per_s": 1.7, "lifetime_ps": 67, "percent_of_heat": 1.4}, {"branch": 3, "at": "q = (7/99, 1/5, −1/11)", "equivalent_wavevectors": 4, "frequency_cm-1": 17, "speed_km_per_s": 2.6, "lifetime_ps": 16, "percent_of_heat": 1.4}], "heat_capacity_weighted_anharmonic_linewidth_percent_of_frequency": 3.0, "cubic_forces_at_classical_thermal_displacements_percent_of_harmonic": 18, "four_phonon_percent_of_heat_carrying_phonons_scattering": 22, "tunnelling_percent_of_conductivity": 14}, "structure": {"cell": {"a": 9.668, "b": 14.206, "c": 6.706, "beta": 135.03}, "sites": [["Ge", "4a", 0, 0.0596, 0], ["Ge", "4a", 0.229, 0.2313, 0.1463], ["Te", "4a", 0.3291, 0.4151, -0.0218], ["S", "4a", 0.3203, 0.0742, 0.2941], ["S", "4a", 0.4578, 0.2965, 0.6099]], "relaxed_in": "r²SCAN+rVV10", "starting_structure": "a calculated one from the Alexandria database"}, "ground_state": {"method": "r²SCAN+rVV10", "program": "dft", "energy_above_hull_meV_per_atom": 159, "magnetic_order": "none"}, "notes_on_the_results": {"notes": ["The direction of the lowest principal value lies 18° from the normal to a and b.", "The conductivity would be 28% higher without four-phonon scattering, and unchanged in the relaxation-time approximation.", "Our own correction for the longest sound waves, which phono3py's mesh samples poorly, gives 9% of the conductivity.", "Tunnelling isn't calculated again for the mean values without four-phonon scattering, with one isotope of each element and in grains, but is held at 0.10 W/(m K).", "By the fitted force constants, the lowest optical mode at Γ is 39 cm⁻¹, with 50% of its kinetic energy on Ge (45% on Ge2), 27% on Te and 23% on S (14% on S2); and the lowest mode of the waves that double the cell, at q = (1/2, 1/2, 1/2), is 14 cm⁻¹, with 48% of its kinetic energy on Ge (33% on Ge2 and 15% on Ge1), 30% on Te and 23% on S (12% on S2 and 11% on S1). Under 40 cm⁻¹ the fit can be off by tens of cm⁻¹, and can hide a weak instability.", "A separate calculation of its harmonic spectrum, by frozen waves, found no imaginary mode at its own wavevectors."]}, "run_times": {"this_property": ["Drawing of randomly displaced supercells: 1 s on 4 vCPUs (AMD EPYC).", "r²SCAN+rVV10 single point, 130 runs: from 8 s (40 atoms, 4 k-points) to 66 s (50 atoms, 6 k-points) on 16 vCPUs, summing to 35 min.", "r²SCAN+rVV10 single point, 16 runs (30 atoms, 6 k-points): 23 to 61 s each on 4 vCPUs (AMD EPYC), summing to 11 min.", "r²SCAN DFPT permittivity and Born charges with their ground state (10 atoms, 48 k-points, further k-points of its own for the field's response): 26 s on 16 vCPUs (AMD EPYC).", "phono3py and FourPhonon, phonon Boltzmann transport with three-phonon scattering and randomly sampled four-phonon processes, after a fit of force constants to given forces (10 atoms, 990 three-phonon q-points): 5.3 min on 16 vCPUs (Intel Xeon).", "Together these used 12 vCPU-hours."]}}